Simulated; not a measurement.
{"material": "amorphous La₄₁Ti₃₂Hf₂₇ oxide", "nominal_atomic_percent": {"Hf": 9.66, "La": 14.67, "O": 64.22, "Ti": 11.45}, "how_its_cells_were_made": "The learned potential PET-MAD-S 1.6 cooled 6 melts of about 100 atoms (starting temperature 4000 to 4400 K) at 89 to 98 K/ps, with its pressure corrected to DFT's, to 45% of their starting temperature, and then to 300 K in a few ps. VASP, in r²SCAN+rVV10 without spin, then relaxed each glass's atoms and volume at 0 K. Springs kept the hot anions from pairing. So fast a quench leaves more disorder than a real glass has, and the composition may really crystallise or unmix.", "cell": "Number 2 of 6. One cell's values scatter about the glass's.", "atoms_in_the_cell": {"Hf": 9, "La": 14, "O": 63, "Ti": 12}, "structure": {"method": "A learned potential's quench, last relaxed in r²SCAN+rVV10 by our DFT code.", "cubic_cell_side_angstrom": 11.155, "positions_angstrom": {"Hf": [[4.17, 3.2, 7.74], [9.22, 3.22, 10.55], [8.33, 3.66, 4.15], [3.59, 3.57, 11.15], [6.32, 2.5, 10.15], [7.09, 0.63, 4.87], [0.97, 7.28, 1.1], [4.66, 7.39, 0.81], [0.97, 3.41, 1.69]], "La": [[10.25, 6.06, 8.91], [3.71, 10.82, 10.68], [10.08, 10.54, 6.18], [2.82, 5.77, 3.62], [1.16, 2.24, 9.22], [4.17, 2.18, 3.29], [1.79, 10.1, 3.71], [1.22, 2.97, 5.61], [7.9, 7.52, 6.12], [7.51, 11.04, 1.01], [8.35, 6.6, 1.0], [6.68, 11.07, 8.07], [3.96, 8.2, 6.31], [2.78, 6.1, 9.22]], "O": [[5.85, 4.55, 7.26], [4.94, 4.45, 3.36], [7.66, 4.43, 2.32], [0.95, 6.96, 10.35], [1.34, 0.11, 10.5], [6.58, 2.83, 4.74], [4.57, 9.96, 8.62], [8.27, 8.88, 1.91], [4.78, 4.27, 9.52], [0.75, 1.09, 2.11], [8.98, 9.56, 7.96], [6.14, 6.57, 1.94], [1.67, 4.04, 10.84], [5.32, 0.26, 5.94], [9.71, 11.08, 2.08], [8.27, 1.07, 6.53], [9.79, 5.03, 11.09], [10.82, 1.44, 7.41], [2.4, 10.06, 6.23], [10.23, 7.3, 6.55], [7.92, 10.01, 5.18], [10.38, 3.22, 2.97], [4.84, 6.81, 8.25], [5.87, 0.59, 10.6], [9.52, 3.45, 5.87], [7.1, 9.43, 9.94], [9.65, 10.69, 10.68], [1.17, 5.44, 1.91], [3.48, 10.97, 2.13], [6.05, 0.3, 3.08], [2.81, 2.51, 1.44], [2.01, 3.5, 3.53], [7.42, 5.32, 5.0], [9.4, 7.7, 10.28], [1.85, 7.77, 4.66], [8.52, 1.57, 3.73], [8.17, 2.1, 8.99], [6.28, 8.64, 7.34], [0.49, 9.46, 1.43], [4.11, 5.43, 0.81], [10.35, 7.32, 2.09], [5.44, 3.12, 0.9], [4.69, 6.22, 5.28], [3.9, 8.2, 10.29], [3.5, 2.03, 9.86], [7.87, 6.25, 8.14], [1.89, 7.17, 7.37], [1.07, 5.3, 5.39], [2.79, 0.97, 4.68], [4.19, 9.17, 4.13], [7.33, 4.39, 10.09], [5.42, 9.29, 1.22], [2.75, 1.61, 7.32], [5.64, 1.97, 8.27], [10.61, 9.33, 4.16], [10.83, 2.16, 0.11], [0.04, 0.92, 4.69], [2.31, 4.09, 8.01], [2.85, 7.68, 1.79], [4.07, 3.43, 5.69], [6.19, 6.91, 10.37], [10.2, 3.67, 8.73], [7.88, 2.12, 0.38]], "Ti": [[10.33, 1.37, 3.19], [5.53, 8.35, 9.1], [9.98, 9.14, 2.47], [3.45, 0.35, 6.24], [5.63, 4.64, 5.43], [0.8, 6.97, 5.93], [4.87, 10.06, 2.76], [5.89, 4.72, 1.89], [9.3, 2.44, 7.41], [6.39, 5.54, 8.94], [0.04, 0.15, 0.58], [8.91, 9.31, 9.72]]}}, "density": {"method": "The volume that VASP's r²SCAN+rVV10 gave after the learned potential's quench.", "known_error": "It was 4% from the measured density (root mean square) in 45 oxide glasses and dense films.", "g_per_cm3": 6.14}, "thermal_conductivity": {"method": "Calculated by the harmonic theory of Allen and Feldman, in r²SCAN+rVV10 without spin, by our plane-wave PAW DFT code. That relaxed the cell's atoms again at its volume, to 0.003 eV/Å, and found its force constants by perturbation theory, at 500 eV and Γ. They were interpolated to 4×4×4 wavevectors, with the long-ranged forces of the Born charges. A mode's diffusivity sums its couplings to the others by the heat flux, and we gave that sum's delta function a Gaussian's standard deviation of 1 meV, which is four spacings of the lower half of the modes. The modes have Bose–Einstein statistics, and the structure is frozen at every temperature. Anharmonicity, the long free paths of sound waves, any electrons' heat and a film's interfaces are left out.", "known_error": "It usually reads low, and it failed its check on films. For about 55 bulk oxide glasses at room temperature, it gave a median 0.8 of the measured value, and 0.65 to 1.1 for eight in ten. About a quarter of those were measured as diffusivities, which we multiplied by our own heat capacities. For 19 oxide and nitride films the median was 0.8 too, but that range was 0.5 to 1.6, and it predicted the changes between one laboratory's films no better than assuming none. In–Zn and In–Ga–Zn oxides read 0.45 to 0.75, and no oxide of Hf or Zr could be checked. Other temperatures are nearly unchecked, and the cold values can be much lower still, as Si₃N₄'s was at 100 K.", "at_300_k_w_per_m_k": 0.713, "along_x_y_and_z_at_300_k_w_per_m_k": [0.685, 0.723, 0.731], "by_temperature_w_per_m_k": {"100 K": 0.351, "150 K": 0.489, "200 K": 0.59, "250 K": 0.662, "300 K": 0.713, "400 K": 0.777, "500 K": 0.813, "600 K": 0.834}}, "dielectric_response": {"method": "Perturbation theory in r²SCAN+rVV10 by our DFT code, on a shifted 2×2×2 mesh, with the ions' part from the harmonic modes at Γ. One soft mode can dominate that part in a cell.", "known_error": "These weren't themselves checked against measurements. In 356 oxide cells both constants were a median 2% above those of a method in VASP, whose static constant erred by about 25% against measured oxides. That one was 1.6 to 1.8 times too high for five of nine films with much La or Zr, and only 0.4 to 0.6 of the four highest measured constants, those of Nb₂O₅, SrTa₂O₆, LaLuO₃ and a bismuth borate.", "electronic_dielectric_constant": 4.32, "static_dielectric_constant": 20.2, "mean_born_charges_e": {"Hf": 4.91, "La": 4.26, "O": -2.47, "Ti": 4.32}}, "run_times": ["r²SCAN+rVV10 relaxation, perturbation theory with a field and Allen–Feldman sums in our DFT code (98 atoms): 764 s on 16 vCPUs (AMD EPYC)."]}